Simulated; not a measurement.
{"material": "amorphous SiO₂/largely crystalline HfO₂ with an oxide layer of 75% Al and 25% Ca", "family": "dipole layers between amorphous silica and largely crystalline hafnia", "design": {"dopant": "Ca", "codopant": "Al", "share": 75}, "added_cations_1e14_per_cm2": {"Al": 5.44, "Ca": 1.81}, "method": "Learned potentials made this structure. NEP89 quenched the two films, and PET-MAD relaxed them, and then, with every mass set to 25 u, melted the middle of the stack at 5000 K, held it at 3200 K for 4.5 ps, cooled it to 1400 K in 9 ps and then to 100 K, and relaxed it. r²SCAN at 500 eV (PAW, Γ point, dipole correction) then relaxed it for up to 12 steps, towards 0.12 eV/Å. Atoms tagged 0 stayed where the potentials put them, and those tagged 2 moved as one body. The undoped stacks' and crystalline oxides' values were calculated beforehand in the DFT code, with the same PAW files. A threshold shift is the vacuum step of a blank, which is the same stack with a layer of HfO₂, less this stack's.", "check_against_measurements": "This method missed its check: for six elements, differences between mean shifts were 0.32 V off, where 0.25 was allowed and predicting no change gives 0.44. That supports a large change's direction, and not its size. The other quantities are unchecked. Measured with Al alone, in other stacks: +40 mV for each 10¹⁴/cm² (Suarez-Segovia et al., IEEE Electron Device Letters), and +0.12 V for 0.56 nm of its oxide (Zheng et al., IEEE Transactions on Electron Devices, 2022). No measured shift was compared for Ca.", "limits": "There is no silicon channel, gate metal or fixed charge, and the layer was put at the interface by hand. The potentials have no explicit long-range electrostatics. PET-MAD's energies favour large dipoles more than r²SCAN's do, so it probably exaggerates differences between layers. The slab's free faces can set its gap. The melt's height is fixed by an assumed volume for each oxide, which the added thickness mostly repeats.", "note": "This is one small glass. Its step scatters from glass to glass by 0.6 to 1.2 V, depending on the layer, so only the mean of many is a prediction. A state's shares are as the DFT code divides it among the atoms, and another division would give other shares.", "zero_of_the_shifts": "The blank only adds HfO₂ to HfO₂, which should shift nothing, yet its vacuum step lies 0.26 ± 0.05 V from that of the stack with no layer, for an unknown cause. So the zero of these shifts is unsure by about that much, and those from the blank were mostly more negative than the measured ones. This layer's mean shift is negative from the blank and positive from the stack with no layer, so the calculation doesn't show which way it moves a threshold.", "threshold_shift_of_all_cells_V": {"mean": -0.211, "standard_error": 0.076, "cells": 126, "mean_from_the_stack_with_no_layer": 0.06}, "r2SCAN": {"vacuum_step_hafnia_less_silica_eV": -0.514, "slab_gap_eV": 4.177, "highest_filled_state_shares": {"O": 0.95, "Si": 0.0, "Hf": 0.04, "Al": 0.0, "Ca": 0.0}, "lowest_empty_state_shares": {"O": 0.44, "Si": 0.0, "Hf": 0.56, "Al": 0.0, "Ca": 0.0}, "threshold_shift_V": -0.577, "largest_force_left_eV_per_angstrom": 0.037, "dopants": {"Al": {"effective_coordination_number": 4.12, "oxygen_bond_angstrom": 1.771, "share_of_its_oxygens_on_Si": 0.2, "share_of_its_oxygens_on_Hf": 0.65}, "Ca": {"effective_coordination_number": 4.42, "oxygen_bond_angstrom": 2.326, "share_of_its_oxygens_on_Si": 0.11, "share_of_its_oxygens_on_Hf": 0.67}}, "Si_O_Si_bridges": 45, "oxygens_on_one_Si": 6, "O_O_bonds": 0}, "structure_from_the_learned_potentials": {"cell_angstrom": [10.5, 10.5, 29.0], "elements": "O O O Si O O Si Si O O O O O O Si O O Si Si O O O Si O O Si Si Si Si O O O Si Si O O O O O O O O O Si O Si O O O O O O Si Si Si O Si O Si O Si O O Si O Si Si O O O O O O O Hf Hf O O O Hf O O O Hf O Hf Hf O O O O Hf O Hf O O Hf O Hf O Hf O O Hf O Hf O O O O O O Hf O O O O Hf Hf Hf O O O O O Hf O Hf O O O Hf Hf Hf O O Hf O Hf O O O O O O O O O O O Al O Al O Al Ca Al O Al Ca Al O O", "tags": "0101010001001100011110011111000000101000011100110011001110000000111100112121111221111222211111112111122221221222211122112221111212112112212211211111111111111111111", "positions_angstrom": [[1.491, 1.993, 9.009], [2.509, 3.964, 10.51], [9.067, 2.102, 5.503], [4.69, 8.873, 12.084], [9.126, 8.83, 7.661], [3.002, 5.13, 12.783], [10.117, 4.784, 8.385], [3.852, 3.66, 6.672], [1.049, 8.034, 7.728], [4.197, 8.41, 10.617], [8.272, 7.332, 5.661], [5.706, 0.946, 8.23], [7.105, 2.124, 10.022], [0.268, 10.15, 9.274], [5.2, 6.271, 7.287], [8.322, 10.027, 5.466], [3.523, 3.583, 8.232], [0.778, 0.948, 10.054], [2.31, 3.898, 12.114], [0.681, 3.876, 12.31], [8.897, 8.988, 12.022], [2.605, 4.09, 5.76], [10.39, 8.672, 8.664], [1.78, 0.472, 11.317], [7.177, 4.067, 19.448], [7.193, 2.336, 11.639], [7.584, 9.836, 11.577], [9.924, 2.887, 12.141], [1.323, 4.971, 6.134], [8.034, 4.657, 5.857], [4.728, 7.453, 6.281], [4.507, 6.543, 8.734], [7.152, 0.854, 8.981], [3.943, 8.838, 6.577], [2.081, 7.026, 9.999], [4.949, 4.838, 6.582], [10.418, 5.158, 9.953], [9.481, 3.463, 7.681], [6.614, 1.457, 5.784], [8.233, 0.871, 7.762], [0.058, 4.29, 5.395], [7.448, 10.066, 9.955], [2.88, 2.396, 12.569], [3.503, 7.692, 9.354], [1.112, 4.947, 7.763], [1.286, 8.006, 6.115], [10.179, 1.739, 10.964], [3.801, 1.713, 10.203], [4.82, 10.1, 6.15], [6.773, 6.34, 7.548], [8.432, 3.414, 11.862], [10.051, 7.714, 9.865], [9.26, 3.594, 6.064], [5.319, 1.043, 6.64], [2.853, 2.824, 9.439], [4.266, 7.835, 13.213], [3.296, 1.118, 11.623], [9.29, 6.03, 7.746], [9.034, 8.709, 6.036], [0.013, 8.662, 5.387], [8.076, 6.075, 6.664], [2.578, 8.879, 5.727], [1.52, 6.485, 5.638], [8.101, 0.973, 6.14], [6.323, 8.981, 12.122], [9.988, 8.103, 12.895], [0.539, 6.607, 10.506], [0.105, 6.801, 12.086], [3.565, 8.89, 8.156], [4.25, 2.17, 6.244], [4.162, 10.442, 12.279], [7.629, 0.84, 12.243], [6.963, 5.26, 22.907], [5.957, 1.634, 17.654], [4.251, 5.497, 23.006], [4.028, 8.282, 19.371], [0.58, 1.738, 17.659], [8.613, 9.022, 17.064], [8.452, 2.094, 17.169], [4.367, 1.594, 23.046], [8.275, 0.146, 23.048], [9.863, 2.108, 13.575], [9.81, 3.508, 19.081], [9.151, 8.688, 19.115], [5.135, 10.035, 18.919], [7.032, 7.188, 22.22], [1.469, 3.453, 21.437], [5.329, 7.21, 23.439], [0.048, 3.378, 23.026], [7.055, 3.192, 15.16], [7.822, 10.356, 19.005], [1.025, 3.808, 17.822], [2.778, 8.726, 17.995], [1.618, 10.444, 17.759], [8.304, 1.392, 20.752], [2.84, 6.643, 20.128], [9.625, 8.968, 22.842], [3.306, 9.228, 20.977], [3.893, 4.958, 19.278], [6.11, 8.197, 16.819], [9.428, 1.506, 18.981], [8.091, 7.946, 23.613], [8.378, 6.07, 21.075], [9.241, 4.997, 22.6], [5.758, 1.844, 21.613], [4.305, 1.427, 18.81], [2.781, 2.004, 21.964], [4.961, 5.284, 21.192], [2.532, 0.618, 19.538], [2.397, 4.91, 22.443], [3.046, 10.386, 23.206], [8.55, 8.901, 21.131], [6.453, 3.766, 21.458], [4.798, 4.167, 17.444], [10.46, 7.237, 19.639], [3.344, 6.108, 15.36], [10.324, 6.657, 23.086], [4.24, 8.824, 22.676], [6.69, 10.075, 17.354], [8.306, 1.622, 15.238], [4.698, 3.545, 23.521], [5.559, 10.405, 23.166], [8.086, 3.184, 22.505], [4.627, 3.118, 19.83], [10.435, 5.457, 17.531], [9.335, 5.546, 19.293], [2.094, 3.762, 19.572], [9.452, 1.689, 22.383], [7.065, 5.486, 16.78], [0.273, 0.24, 22.993], [7.027, 0.228, 15.476], [6.733, 3.57, 17.478], [6.895, 0.004, 21.54], [0.697, 0.473, 13.595], [2.62, 5.236, 17.691], [2.944, 7.238, 22.902], [1.754, 0.108, 21.473], [0.743, 9.056, 16.484], [1.36, 6.715, 21.694], [5.865, 8.658, 21.273], [0.364, 1.708, 20.859], [0.121, 5.035, 21.033], [0.902, 8.684, 21.809], [9.735, 0.089, 14.91], [2.041, 3.451, 16.061], [5.116, 6.627, 18.826], [0.747, 9.063, 13.183], [7.962, 7.048, 18.778], [5.955, 2.856, 12.498], [0.042, 10.19, 19.113], [4.01, 6.174, 13.752], [4.271, 3.203, 15.005], [6.531, 6.801, 17.813], [2.171, 0.828, 14.692], [3.017, 2.067, 15.56], [6.968, 6.933, 14.93], [3.513, 4.577, 16.202], [3.254, 1.18, 17.089], [9.693, 9.022, 15.709], [1.715, 7.054, 16.836], [5.719, 3.666, 14.067], [9.29, 7.804, 14.373], [5.628, 5.427, 13.91]]}, "structure_after_r2SCAN": {"cell_angstrom": [10.5, 10.5, 29.0], "elements": "O O O Si O O Si Si O O O O O O Si O O Si Si O O O Si O O Si Si Si Si O O O Si Si O O O O O O O O O Si O Si O O O O O O Si Si Si O Si O Si O Si O O Si O Si Si O O O O O O O Hf Hf O O O Hf O O O Hf O Hf Hf O O O O Hf O Hf O O Hf O Hf O Hf O O Hf O Hf O O O O O O Hf O O O O Hf Hf Hf O O O O O Hf O Hf O O O Hf Hf Hf O O Hf O Hf O O O O O O O O O O O Al O Al O Al Ca Al O Al Ca Al O O", "tags": "0101010001001100011110011111000000101000011100110011001110000000111100112121111221111222211111112111122221221222211122112221111212112112212211211111111111111111111", "positions_angstrom": [[1.491, 1.993, 9.009], [2.51, 3.943, 10.517], [9.067, 2.102, 5.503], [4.71, 8.814, 12.085], [9.126, 8.83, 7.661], [3.088, 5.08, 12.766], [10.117, 4.784, 8.385], [3.852, 3.66, 6.672], [1.049, 8.034, 7.728], [4.188, 8.392, 10.612], [8.272, 7.332, 5.661], [5.706, 0.946, 8.23], [7.194, 2.122, 10.001], [0.275, 10.138, 9.266], [5.2, 6.271, 7.287], [8.322, 10.027, 5.466], [3.523, 3.583, 8.232], [0.79, 0.938, 10.034], [2.351, 3.862, 12.13], [0.723, 3.826, 12.339], [8.902, 8.891, 11.954], [2.605, 4.09, 5.76], [10.39, 8.672, 8.664], [1.814, 0.47, 11.269], [7.625, 3.673, 19.253], [7.277, 2.274, 11.622], [7.606, 9.771, 11.541], [10.005, 2.794, 12.147], [1.323, 4.971, 6.134], [8.034, 4.657, 5.857], [4.728, 7.453, 6.281], [4.507, 6.543, 8.734], [7.152, 0.854, 8.981], [3.943, 8.838, 6.577], [2.099, 6.989, 9.953], [4.949, 4.838, 6.582], [10.423, 5.114, 9.942], [9.481, 3.463, 7.681], [6.614, 1.457, 5.784], [8.233, 0.871, 7.762], [0.058, 4.29, 5.395], [7.437, 10.046, 9.926], [2.909, 2.345, 12.555], [3.507, 7.686, 9.351], [1.112, 4.947, 7.763], [1.286, 8.006, 6.115], [10.177, 1.755, 10.872], [3.827, 1.705, 10.174], [4.82, 10.1, 6.15], [6.773, 6.34, 7.548], [8.5, 3.335, 11.959], [10.079, 7.677, 9.839], [9.26, 3.594, 6.064], [5.319, 1.043, 6.64], [2.857, 2.816, 9.44], [4.323, 7.731, 13.183], [3.345, 1.091, 11.592], [9.29, 6.03, 7.746], [9.034, 8.709, 6.036], [0.013, 8.662, 5.387], [8.076, 6.075, 6.664], [2.578, 8.879, 5.727], [1.52, 6.485, 5.638], [8.101, 0.973, 6.14], [6.334, 8.945, 12.073], [10.058, 8.028, 12.763], [0.574, 6.557, 10.452], [0.15, 6.69, 12.018], [3.565, 8.89, 8.156], [4.25, 2.17, 6.244], [4.189, 10.395, 12.235], [7.704, 0.771, 12.218], [7.387, 4.772, 22.74], [6.244, 1.201, 17.456], [4.675, 5.01, 22.839], [4.36, 7.826, 19.174], [0.885, 1.281, 17.471], [8.923, 8.65, 16.939], [8.723, 1.716, 17.02], [4.791, 1.107, 22.879], [8.699, -0.342, 22.881], [10.041, 1.89, 13.5], [10.2, 3.007, 18.999], [9.488, 8.214, 18.955], [5.432, 9.588, 18.704], [7.456, 6.7, 22.053], [1.892, 2.966, 21.27], [5.753, 6.722, 23.272], [0.472, 2.89, 22.859], [7.249, 2.858, 14.992], [8.086, 9.877, 18.917], [1.359, 3.32, 17.704], [3.052, 8.266, 17.859], [1.955, 10.01, 17.584], [8.708, 0.928, 20.596], [3.216, 6.177, 19.974], [10.049, 8.48, 22.674], [3.732, 8.762, 20.81], [4.266, 4.494, 19.129], [6.442, 7.763, 16.686], [9.762, 1.046, 18.811], [8.515, 7.458, 23.446], [8.802, 5.583, 20.908], [9.665, 4.509, 22.433], [6.182, 1.356, 21.446], [4.632, 0.994, 18.66], [3.205, 1.516, 21.797], [5.385, 4.797, 21.024], [2.885, 0.14, 19.363], [2.82, 4.422, 22.276], [3.469, 9.899, 23.038], [8.974, 8.413, 20.964], [6.877, 3.278, 21.291], [5.081, 3.785, 17.276], [10.823, 6.761, 19.294], [3.54, 5.828, 15.344], [10.748, 6.169, 22.919], [4.664, 8.336, 22.509], [6.998, 9.654, 17.22], [8.49, 1.286, 15.091], [5.122, 3.057, 23.354], [5.983, 9.917, 22.999], [8.51, 2.697, 22.338], [5.154, 2.681, 19.627], [10.692, 4.896, 17.334], [9.651, 5.038, 19.116], [2.562, 3.165, 19.4], [9.876, 1.202, 22.216], [7.375, 5.058, 16.618], [0.697, -0.248, 22.826], [7.32, -0.196, 15.314], [7.013, 3.155, 17.344], [7.319, -0.483, 21.373], [0.93, 0.318, 13.551], [2.887, 4.806, 17.619], [3.368, 6.75, 22.735], [2.178, -0.38, 21.306], [1.065, 8.673, 16.272], [1.784, 6.227, 21.527], [6.289, 8.171, 21.106], [0.779, 1.215, 20.701], [0.553, 4.568, 20.839], [1.326, 8.196, 21.642], [10.044, -0.124, 14.897], [2.294, 3.081, 15.901], [5.453, 6.173, 18.664], [0.838, 8.986, 12.912], [8.287, 6.588, 18.623], [5.98, 2.772, 12.379], [0.364, 9.731, 18.904], [4.172, 6.05, 13.746], [4.498, 2.944, 14.882], [6.861, 6.358, 17.669], [2.512, 0.499, 14.532], [3.326, 1.732, 15.436], [7.309, 6.589, 14.852], [3.745, 4.256, 16.092], [3.56, 0.813, 16.941], [9.984, 8.762, 15.597], [1.837, 6.605, 16.872], [5.905, 3.495, 13.992], [9.46, 7.661, 14.245], [5.791, 5.263, 13.843]]}, "run_times": ["melt and quench of 2 cells with the learned potential PET-MAD, 64 runs (163 atoms): 1,989 to 5,285 s each on 4 vCPUs (AMD EPYC, Intel Xeon).", "r²SCAN relaxation, 127 runs (163 atoms): 100 to 832 s each on 16 vCPUs (AMD EPYC, Intel Xeon).", "HSE06 single point, 4 runs (163 atoms): 403 to 799 s each on 16 vCPUs (AMD EPYC, Intel Xeon)."]}